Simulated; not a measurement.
{"formula": "LiBiO3", "space_group": "Pccn", "property": "relaxed structure and formation energy", "method": {"name": "r²SCAN", "program": "dft", "known_error": "On oxides and halides in our tests, it missed measured formation enthalpies by 0.07 eV per atom and volumes by 1% on average. Its competing phases and elements may have used any of our builds. Put on one zero, their energies agreed within 0.13 meV per atom in nine of ten, but about one magnetic run in fifty ended in another state."}, "notes": ["A learned potential took the relaxation's first steps, and DFT finished it. No distortion of lower symmetry was looked for, except any that an order of spins or orbitals brings, so the crystal may be unstable against one.", "The values with spin–orbit coupling rest on a further run, with no atom moved. All the others leave it out. In our tests on four compounds of Pb, formation energies lay 0.12 eV per atom below measured enthalpies on average without the coupling, and 0.03 below with it.", "The hull is built from a list of measured and predicted phases of these elements, in the same method. Most of those were relaxed by a learned potential and then loosely by DFT, which in a few left the potential's cell as it was.", "Without spin–orbit coupling, which lowers free atoms of Tl, Pb, Bi and Po, the cohesive energy is too high.", "A label such as O1 counts that element's sites, in the structure's order.", "The formation energy is relative to bcc Li, rhombohedral Bi and O₂ molecules."], "caution": "Some of these results are doubtful; see the notes after them.", "values": {"formation_energy_eV_per_atom": -1.342, "energy_above_hull_meV_per_atom": 0, "cohesive_energy_eV_per_atom": 3.82, "band_gap_eV": 0.72, "gap_is_direct": true, "least_direct_gap_eV": 0.72, "density_g_per_cm3": 7.46, "volume_Å3_per_atom": 11.75, "magnetic_order": "none", "formation_energy_with_spin_orbit_eV_per_atom": -1.248, "band_gap_with_spin_orbit_eV": 0.75, "least_direct_gap_with_spin_orbit_eV": 0.75, "dimensions_of_bonding": 3, "is_polar": false, "nearest_neighbours_Å": {"Li–O": 1.92, "Bi–O": 2.08}, "neighbours": {"Li": "6 O (4 at 1.92 to 2.05 and 2 at 2.36 to 2.55 Å) and 2 Li at 2.55 and 2.57 Å [LiO₆ octahedron, uneven bonds, angles 77 to 110°]", "Bi": "6 O at 2.08 to 2.13 Å [BiO₆ octahedron, angles 78 to 99°]", "O1": "2 Li at 2.04 Å and 2 Bi at 2.13 Å", "O2": "2 Bi at 2.10 Å (129° apart) and 2 Li at 2.36 Å", "O3": "2 Li at 1.92 and 2.05 Å and 2 Bi at 2.12 and 2.13 Å", "O4": "2 Li at 1.94 and 2.55 Å and 2 Bi at 2.08 and 2.13 Å"}, "shortest_distances_of_other_pairs_Å": {"Li–Bi": 3.07, "Bi–Bi": 3.31}, "lowest_mixture_of_other_formulas": [{"formula": "Li3BiO4", "space_group": "P4_2/mnm", "share_of_atoms": 0.533, "formation_energy_eV_per_atom": -1.675, "structure_is_from": "the Materials Project"}, {"formula": "BiO2", "space_group": "C2/c", "share_of_atoms": 0.4, "formation_energy_eV_per_atom": -1.1, "structure_is_from": "the Materials Project"}, {"formula": "O2", "space_group": "C2/m", "share_of_atoms": 0.067, "formation_energy_eV_per_atom": -0.028, "structure_is_from": "the Materials Project"}], "energy_above_that_mixture_meV_per_atom": -6}, "measured": ["Measured: optical gap 1.7 eV (diffuse reflectance).", "Measured: optical gap 1.8 eV (diffuse reflectance)."], "structure": {"cell": {"a": 4.935, "b": 8.858, "c": 10.748}, "sites": [["Li", "8e", -0.0009, 0.2113, 0.0953], ["Bi", "8e", 0.0039, 0.5859, 0.1367], ["O", "4c", 0.25, 0.25, 0.4483], ["O", "4d", 0.25, 0.75, 0.2205], ["O", "8e", 0.1917, 0.5942, 0.958], ["O", "8e", 0.2213, 0.0825, 0.1998]], "relaxed_in": "r²SCAN", "before_relaxation": {"source": "a calculated one from the Materials Project", "space_group": "Pccn", "cell": {"a": 4.947, "b": 8.881, "c": 10.777}, "sites": [["Li", "8e", 0.0004, 0.2126, 0.0967], ["Bi", "8e", 0.0035, 0.586, 0.1364], ["O", "4c", 0.25, 0.25, 0.4497], ["O", "4d", 0.25, 0.75, 0.2222], ["O", "8e", 0.1931, 0.5951, 0.9577], ["O", "8e", 0.2242, 0.0841, 0.1996]]}}, "notes_on_the_results": {"notes": ["Through its 6 O, Li shares faces with 2 Li, edges with 3 Bi, and corners with 6 Bi. Through its 6 O, Bi shares edges with 3 Li and 1 Bi, and corners with 6 Li and 4 Bi (Bi–O–Bi 128 to 129°).", "Another structure of this formula, one built by analogy with a form of LiSbO₃, in space group Pnna, lies 12 meV per atom above the crystal.", "The relaxed crystal is itself among the listed phases, one from the Materials Project, and the Materials Project or the COD lists a sample in its space group.", "No moments survive from a start with parallel spins.", "The band gap is direct, at Γ.", "Spin–orbit coupling changes the gap by at most a third, and on average narrows the direct gaps by under a third of the least one, so the bands are taken not to be inverted by it. Its band edges weren't searched for again with spin–orbit coupling, so its gap with that may be too wide.", "At its size, the gap in r²SCAN is typically 20 to 40% too narrow, by our tests, and can be under half the real one."]}, "run_times": {"relaxation_and_ground_state": ["The learned potential PET-MAD, first guess at the structure, which DFT may not use (40 atoms): 19 s on 4 vCPUs (AMD EPYC).", "r²SCAN single point, 3 runs (40 atoms): from 7 s (45 k-points) to 15 s (90 k-points) on 16 vCPUs (AMD EPYC), summing to 35 s.", "r²SCAN relaxation (40 atoms, 54 k-points, 6 steps): 21 s on 16 vCPUs (AMD EPYC).", "r²SCAN single point with band energies, 2 runs (40 atoms, 60 k-points): 14 s (bands at 10 k-points) and 23 s (bands at 70 k-points) on 16 vCPUs (AMD EPYC).", "r²SCAN+SOC single point with band energies (40 atoms, 45 k-points, bands at 12 k-points): 34 s on 16 vCPUs (AMD EPYC).", "Together these used 35 vCPU-minutes."]}}